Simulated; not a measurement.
{"formula": "Zn4O(AsO4)2", "space_group": "P2_1/c", "property": "effective masses", "method": {"name": "r²SCAN without spin–orbit coupling or phonons, as the bare bands' conductivity masses, averaged over each edge's carriers at 300 K", "program": "The DFT code and BoltzTraP2 26.3.1", "known_error": "We have no test on bands as narrow as its holes', whose masses depend strongly on the functional, and whose real carriers often hop as small polarons, while in our tests the electrons' masses of 12 semiconductors were 8% off HSE06's."}, "notes": ["A carrier's mass is the harmonic mean over directions.", "The distance to the next band is the least at one k-point, among the states within 0.1 eV of the edge.", "Coordinates of k are in the reciprocal axes of the conventional cell.", "The remaining notes are on the crystal's structure and ground state.", "The gap of an oxide of Zn, Cd, In or tetravalent Sn in r²SCAN is often half the real one."], "values": {"electron_mass_mₑ": 0.32, "electron_masses_by_direction_mₑ": {"at 12° from the normal to the bc plane": 0.31, "across that direction": 0.32}, "electron_density_of_states_mass_mₑ": 0.31, "effective_density_of_conduction_states_at_300_K_per_cm3": 4.3e+18, "conduction_bottom_at": "Γ", "distance_to_the_next_conduction_band_eV": 2.4, "hole_mass_mₑ": 3.0, "hole_masses_by_direction_mₑ": {"along b": 1.1, "at 13° from c": 19, "at 13° from the normal to the bc plane": 26}, "hole_density_of_states_mass_mₑ": 5.7, "effective_density_of_valence_states_at_300_K_per_cm3": 3.4e+20, "valence_top_at": "near k = (0.23, 0, −0.19)", "distance_to_the_next_valence_band_eV": 0.0}, "structure": {"cell": {"a": 9.798, "b": 8.184, "c": 10.41, "beta": 120.9}, "sites": [["Zn", "4e", 0.0162, 0.1927, 0.0059], ["Zn", "4e", 0.295, 0.7428, 0.9578], ["Zn", "4e", 0.3457, 0.1816, 0.5226], ["Zn", "4e", 0.3986, 0.0207, 0.8453], ["As", "4e", 0.0013, 0.5166, 0.2146], ["As", "4e", 0.3431, 0.5048, 0.7348], ["O", "4e", 0.022, 0.0001, 0.1363], ["O", "4e", 0.055, 0.6572, 0.8867], ["O", "4e", 0.1053, 0.1709, 0.4043], ["O", "4e", 0.1931, 0.5725, 0.2838], ["O", "4e", 0.2604, 0.6631, 0.6154], ["O", "4e", 0.278, 0.1799, 0.1547], ["O", "4e", 0.3246, 0.5244, 0.8869], ["O", "4e", 0.4545, 0.0147, 0.6927], ["O", "4e", 0.4947, 0.1742, 0.0087]], "relaxed_in": "r²SCAN", "starting_structure": "a measured one from the Crystallography Open Database"}, "ground_state": {"method": "r²SCAN", "program": "dft", "energy_above_hull_meV_per_atom": 0, "magnetic_order": "none"}, "notes_on_the_results": {"notes": ["The valence band comes within 0.02 eV of its top at Γ too."]}, "run_times": {"this_property": ["r²SCAN single point with band energies, 7 runs (60 atoms, 16 k-points): from 17 s (bands at 1 k-point) to 4.1 min (bands at 320 k-points) on 16 vCPUs (AMD EPYC), summing to 14 min.", "BoltzTraP2, band interpolation and Boltzmann transport (60 atoms, 7 bands, 516 irreducible k-points): 25 s on 4 vCPUs (AMD EPYC).", "Together these used 3.8 vCPU-hours."]}}